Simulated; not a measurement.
{"formula": "CuInZrSe3", "space_group": "P2_1/m", "property": "band gap under pressure", "method": {"name": "r²SCAN, from cells of slightly less and more volume with the shape and atoms relaxed, at 0 K", "program": "dft", "known_error": "In our tests of r²SCAN on nine mostly stiff crystals without moments, the gap's dE/d ln V was on average 1.0 eV from the measured one and its dE/dP 7 meV per GPa, though a soft crystal's error per GPa can be many times that."}, "notes": ["The remaining notes are on the crystal's structure and ground state.", "r²SCAN puts Cu's and Ag's filled d levels too high, so such a compound's gap is typically 0.6 to 1.1 eV too narrow, and can close."], "values": {"gap_slope_with_pressure_meV_per_GPa": -133, "gap_slope_with_log_volume_eV": 4.59, "least_direct_gap_slope_with_log_volume_eV": 4.0, "hydrostatic_bulk_modulus_GPa": 34.4}, "structure": {"cell": {"a": 8.733, "b": 3.86, "c": 9.292, "beta": 110.12}, "sites": [["Cu", "2e", 0.0817, 0.25, 0.0988], ["In", "2e", 0.2167, 0.25, 0.7503], ["Zr", "2e", 0.6877, 0.25, 0.6658], ["Se", "2e", 0.1108, 0.25, 0.3681], ["Se", "2e", 0.5385, 0.25, 0.3473], ["Se", "2e", 0.7786, 0.25, 0.9663]], "relaxed_in": "r²SCAN", "starting_structure": "a calculated one from the Alexandria database"}, "ground_state": {"method": "r²SCAN", "program": "dft", "energy_above_hull_meV_per_atom": 61, "band_gap_eV": 0.35, "magnetic_order": "none"}, "notes_on_the_results": {"notes": ["With 1% less and more volume (steps of 0.01 in ln V), and the shape and atoms relaxed, the pressure changes by +0.35 and −0.33 GPa, which is a bulk modulus of 34.4 GPa. Each 1% of volume changes a by 0.49%, b by 0.20% and c by 0.42%, and the angles too.", "The r²SCAN gap changes by −46 meV when squeezed and by +46 meV when stretched, so dE/d ln V is 4.59 eV and dE/dP is −133.5 meV per GPa.", "The least direct gap changes by −39 meV when squeezed and by +41 meV when stretched, so its dE/d ln V is 4.00 eV and its dE/dP is −116.2 meV per GPa."]}, "run_times": {"this_property": ["r²SCAN relaxation in a fixed cell, 9 runs (12 atoms, 120 k-points): from 11 s (3 steps) to 43 s (5 steps) on 16 vCPUs, summing to 4.3 min.", "r²SCAN single point with band energies, 3 runs (12 atoms, 72 k-points, bands at 62 k-points): 10 to 27 s each on 16 vCPUs, summing to 63 s.", "Together these used 86 vCPU-minutes."]}}